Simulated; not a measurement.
{"formula": "LiIO3", "space_group": "P6_3", "property": "relaxed structure and ground state", "method": {"name": "HSEsol", "program": "dft", "in_general": "The crystal is relaxed with density functional theory in a plane-wave PAW code, using HSEsol, a hybrid of PBEsol with a quarter of exact exchange at short range, with spin. DFT starts from a learned potential's guess (PET-MAD or PET-OMat) where that lies near the starting structure, and from the starting structure too where the guess goes far. A few collinear magnetic orders are tried wherever a moment survives, and the relaxation keeps the starting symmetry unless such an order lowers it. All this is at 0 K, for perfectly ordered crystals, without zero-point energy, spin–orbit coupling, a Hubbard U or long-range dispersion forces. Here r²SCAN relaxes each crystal first and searches its magnetic orders. HSEsol then relaxes it again on a coarser k-mesh, and its energy is corrected to the usual mesh by the change that r²SCAN shows between the two. In HSE06, where we tested it, that leaves an error of about 2 meV per atom in an insulator, and up to 20 in a metal. Where both functionals give a crystal no moments and a gap of over 0.15 eV, and r²SCAN shows that the coarser mesh displaces its structure, that is corrected in the same way.", "caveats": ["HSEsol keeps HSE06's screening length, which HSE06's authors chose partly by its agreement with 13 solids' measured band gaps, and this crystal may have been among them."]}, "values": {"volume_Å3_per_atom": 12.75, "density_g_per_cm3": 4.74, "formation_energy_eV_per_atom": -0.945, "band_gap_eV": 5.12, "least_direct_gap_eV": 5.28, "magnetic_order": "none"}, "structure": {"cell": {"a": 5.401, "c": 5.044}, "sites": [["Li", "2a", 0, 0, 0], ["I", "2b", "1/3", "2/3", 0.0681], ["O", "6c", 0.089, 0.7467, 0.2378]], "relaxed_in": "HSEsol", "starting_structure": "a measured one from the Crystallography Open Database", "before_relaxation": {"space_group": "P6_3", "cell": {"a": 5.478, "c": 5.17}, "sites": [["Li", "2a", 0, 0, 0], ["I", "2b", "1/3", "2/3", 0.089], ["O", "6c", 0.094, 0.7515, 0.2542]]}}, "measured": ["Measured at an unlisted temperature: a = 5.478 Å and c = 5.170 Å (Acta Crystallographica 21, 841, 1966; COD 2310421). The relaxed volume is 5.2% smaller. In the measured cell, the relaxed fractional coordinates put every atom within 0.08 Å of its measured place."], "notes_on_the_results": {"notes": ["Relaxed LiIO₃: space group P6_3, 10 atoms in the primitive cell, 12.75 Å³ per atom, 4.74 g/cm³", "Neighbours: Li has 6 O (3 at 2.05 and 3 at 2.12 Å) [LiO₆ octahedron, angles 85 to 93°]. I has 3 O at 1.80 Å [IO₃ trigonal pyramid]. O has 1 I at 1.80 Å and 2 Li at 2.05 and 2.12 Å. The shortest Li–Li distance is 2.52 Å.", "Formation energy: −0.945 eV per atom, from bcc Li (space group Im-3m), solid I₂ (space group Cmce) and O₂ molecules.", "Magnetism: no moments.", "r²SCAN had relaxed the crystal to 13.36 Å³ per atom.", "Band gap (HSEsol): 5.12 eV, indirect, from a point near k = (0.08, 0, 0.04) to K. The least direct gap is 5.28 eV, at a point near k = (0.33, 0.33, 0.06). On this structure r²SCAN's gap is 4.25 eV, and its least direct gap is 4.41 eV. Here k is in the reciprocal axes of the conventional cell."]}, "run_times": {"this_calculation": ["r²SCAN single point, 4 runs (10 atoms): from 3 s (3×3×3 k-mesh) to 22 s (5×5×5 k-mesh, spin-polarised) on 4 vCPUs, summing to 40 s.", "r²SCAN relaxation (10 atoms, 5×5×5 k-mesh, 6 steps): 4 s on one H100 GPU.", "HSEsol relaxation (10 atoms, 3×3×3 k-mesh, 6 steps): 33 s on 16 vCPUs (AMD EPYC).", "r²SCAN single point with band energies, 3 runs (10 atoms, 5×5×5 k-mesh): from 8 s (bands at 30 k-points) to 14 s (bands at 73 k-points) on 4 vCPUs (Intel Xeon), summing to 31 s.", "HSEsol single point with band energies (10 atoms, 4×4×4 k-mesh, bands at 5 k-points): 20 s on 16 vCPUs (AMD EPYC).", "Together these used 19 vCPU-minutes and 4 s of an H100."]}}